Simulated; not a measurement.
{"formula": "CaFe2Ti2(PO4)6", "space_group": "R3", "property": "phonon spectrum", "method": {"name": "harmonic phonons by finite displacements in r²SCAN+U", "program": "The DFT code for the forces and phonopy 4.13 for the interpolation, with our own scripts for the force constants and sums", "known_error": "In our tests of r²SCAN on magnetic insulators, mostly with a U, the highest optical frequency at Γ, without any longitudinal shift, was typically 1% from the measured one and at worst 35% (17 crystals), and the entropy, which lacks the spins' part, up to 22% too low (4)."}, "notes": ["The force constants are from frozen waves at 4 distinct wavevectors, on a superlattice that is at least 16 Å across.", "The LO–TO splitting is from Born charges and ε∞ found by perturbation theory with PBEsol+U, on the crystal as relaxed in PBEsol+U, with a U of 3.5 eV on Fe, so the longitudinal modes and the highest frequency are less sure than the rest.", "The optical frequencies at Γ are without the shift of the longitudinal modes.", "The sums over the modes are given whether or not the crystal survives to each temperature, and leave out anharmonicity, thermal expansion and the spins' part.", "An instability between the calculated wavevectors could be missed, as could a weak one to a uniform strain.", "The Debye temperature is that of a Debye spectrum with the same mean frequency, and can lie far from the usual one, which rests on the sound waves.", "The dispersion's lines are in the reciprocal axes of the conventional cell, and run from Γ up to the wave that doubles the primitive cell. A point with * is interpolated, which is least sure for the lowest branches, and can make a real mode imaginary. At ζ = 0 the longitudinal modes have their shift for that direction. Only the lowest and the highest modes are listed, and … stands for the rest.", "Wavevectors q are in the reciprocal axes of the conventional cell.", "The remaining notes are on the crystal's structure and ground state.", "In our tests on oxides, the gap in r²SCAN with a U missed measured ones by 0.5 eV on average, and was about as often too wide as too narrow.", "r²SCAN+U can choose the wrong magnetic order, or give one to a crystal that really has none."], "caution": "The crystal's structure or ground state is in some doubt; see the notes after the results.", "structure": {"cell": {"a": 8.273, "c": 22.185}, "sites": [["Ca", "3a", 0, 0, -0.0003], ["Fe", "3a", 0, 0, 0.1473], ["Fe", "3a", 0, 0, 0.6473], ["Ti", "3a", 0, 0, 0.3537], ["Ti", "3a", 0, 0, 0.853], ["P", "9b", 0.0037, 0.2852, 0.747], ["P", "9b", 0.0427, 0.6637, 0.918], ["O", "9b", 0.0192, 0.8102, 0.1919], ["O", "9b", -0.0271, 0.805, 0.9133], ["O", "9b", 0.0846, 0.219, 0.6955], ["O", "9b", 0.0825, 0.2246, 0.4004], ["O", "9b", 0.144, 0.4756, 0.4733], ["O", "9b", 0.1872, 0.7385, 0.969], ["O", "9b", 0.2022, 0.7494, 0.2633], ["O", "9b", 0.1447, 0.4937, 0.7503]], "relaxed_in": "r²SCAN+U (U = 2.5 eV on Fe and 1.4 eV on Ti)", "starting_structure": "a calculated one from the Materials Project"}, "values": {"has_imaginary_modes": false, "highest_frequency_cm-1": 1211, "optical_frequencies_at_gamma_cm-1": [79, 79, 90, 90, 118, 128, 128, 141, 148, 148, 158, 163, 163, 176, 176, 181, 185, 193, 193, 210, 212, 212, 218, 229, 229, 234, 242, 253, 253, 264, 271, 271, 273, 282, 282, 296, 304, 304, 308, 320, 320, 333, 333, 335, 344, 350, 350, 364, 364, 375, 393, 398, 398, 412, 412, 414, 444, 444, 444, 457, 508, 508, 528, 528, 530, 540, 540, 547, 558, 573, 573, 578, 601, 601, 608, 621, 621, 635, 905, 923, 923, 951, 951, 957, 961, 961, 993, 996, 996, 999, 1003, 1003, 1028, 1028, 1048, 1048, 1068, 1068, 1073, 1079, 1177, 1197], "highest_longitudinal_frequency_at_gamma_cm-1": 1202, "frequencies_at_zone_boundary_cm-1": {"q = (0, 1/2, 1)": [55, 70, 73, 82, 88, 95, 104, 113, 120, 126, 128, 130, 136, 139, 148, 154, 156, 162, 179, 188, 193, 197, 200, 220, 225, 228, 230, 238, 242, 246, 249, 258, 264, 268, 274, 276, 287, 291, 293, 298, 306, 316, 322, 324, 335, 341, 344, 353, 354, 360, 364, 371, 375, 376, 392, 394, 403, 415, 423, 436, 443, 451, 455, 509, 516, 528, 532, 534, 540, 543, 546, 553, 573, 581, 586, 597, 602, 608, 626, 627, 635, 910, 922, 925, 953, 954, 958, 962, 968, 991, 995, 997, 1004, 1006, 1018, 1031, 1037, 1044, 1055, 1067, 1067, 1070, 1117, 1187, 1194], "q = (1/2, 0, 1/2)": [56, 62, 87, 90, 94, 100, 105, 108, 109, 114, 125, 132, 146, 149, 151, 161, 165, 176, 185, 188, 191, 194, 200, 208, 216, 223, 226, 236, 237, 252, 255, 262, 263, 267, 274, 275, 280, 289, 297, 306, 311, 316, 320, 326, 332, 342, 344, 354, 355, 362, 369, 375, 379, 385, 394, 396, 403, 419, 424, 437, 443, 454, 457, 516, 517, 529, 530, 536, 537, 540, 546, 552, 573, 577, 586, 605, 607, 615, 622, 624, 636, 910, 924, 925, 952, 954, 957, 963, 969, 987, 993, 996, 1001, 1008, 1017, 1032, 1038, 1047, 1056, 1068, 1069, 1076, 1105, 1181, 1195], "q = (0, 0, 3/2)": [60, 60, 77, 77, 102, 102, 105, 116, 116, 118, 136, 136, 150, 150, 150, 161, 176, 178, 178, 180, 199, 199, 200, 205, 213, 213, 231, 231, 238, 248, 259, 259, 263, 265, 265, 280, 280, 282, 287, 306, 306, 312, 325, 325, 325, 337, 337, 348, 348, 369, 369, 379, 390, 390, 392, 412, 412, 417, 438, 438, 442, 447, 467, 514, 514, 526, 526, 534, 543, 543, 549, 562, 569, 569, 577, 610, 610, 619, 619, 620, 640, 916, 923, 923, 950, 950, 959, 959, 969, 995, 995, 1000, 1005, 1005, 1029, 1029, 1029, 1048, 1048, 1067, 1068, 1068, 1102, 1179, 1211]}, "dispersion_cm-1": {"(ζ, 0, 0)": {"ζ = 0": [0, 0, 0, 79, 84, 90, 93, 118, 128, 130, 141, 148, 148, 158, 163, 163, 176, "…", 1073, 1079, 1105, 1177, 1197], "ζ = 3/4*": [57, 65, 70, 82, 88, 98, 106, 115, 117, 125, 130, 138, 144, 149, 152, "…", 1068, 1072, 1105, 1182, 1202], "ζ = 3/2": [55, 70, 73, 82, 88, 95, 104, 113, 120, 126, 128, 130, 136, 139, 148, "…", 1067, 1070, 1117, 1187, 1194]}, "(ζ, ζ, 0)": {"ζ = 0": [0, 0, 0, 79, 84, 90, 93, 118, 128, 130, 141, 148, 148, 158, 163, 163, 176, "…", 1073, 1079, 1105, 1177, 1197], "ζ = 1/3*": [62, 71, 75, 79, 91, 94, 102, 107, 115, 119, 126, 131, 140, 147, 154, "…", 1068, 1073, 1113, 1184, 1193], "ζ = 1/2": [55, 70, 73, 82, 88, 95, 104, 113, 120, 126, 128, 130, 136, 139, 148, "…", 1067, 1070, 1117, 1187, 1194]}, "(0, 0, ζ)": {"ζ = 0": [0, 0, 0, 79, 79, 90, 90, 120, 128, 128, 141, 148, 148, 158, 163, 163, 176, 176, 181, 185, 193, 193, 210, 212, 212, "…", 1069, 1069, 1076, 1084, 1189, 1202], "ζ = 3/4*": [47, 51, 67, 75, 81, 90, 91, 114, 123, 123, 143, 150, 150, 153, 156, "…", 1069, 1071, 1094, 1184, 1207], "ζ = 3/2": [60, 60, 77, 77, 102, 102, 105, 116, 116, 118, 136, 136, 150, 150, 150, 161, 176, 178, 178, 180, 199, 199, 200, "…", 1067, 1068, 1068, 1102, 1179, 1211]}}, "density_of_states": {"bin_width_cm-1": 100, "percent_of_modes": [6, 15, 16, 16, 7, 12, 5, 0, 0, 10, 10, 3, 0]}, "mean_frequency_cm-1": 484, "mean_frequency_by_element_cm-1": {"Ca": 163, "Fe": 265, "Ti": 319, "P": 616, "O": 496}, "debye_temperature_of_the_mean_frequency_K": 928, "widest_gap_cm-1": 265, "branch_groups": [{"branches": 63, "range_cm-1": [0, 467], "kinetic_energy_percent": {"O": 69}}, {"branches": 12, "range_cm-1": [508, 588], "kinetic_energy_percent": {"O": 63, "P": 32}}, {"branches": 6, "range_cm-1": [597, 640], "kinetic_energy_percent": {"O": 63, "P": 27}}, {"branches": 3, "range_cm-1": [905, 927], "kinetic_energy_percent": {"O": 68, "P": 32}}, {"branches": 5, "range_cm-1": [949, 972], "kinetic_energy_percent": {"O": 70, "P": 30}}, {"branches": 5, "range_cm-1": [987, 1008], "kinetic_energy_percent": {"O": 74, "P": 26}}, {"branches": 9, "range_cm-1": [1017, 1117], "kinetic_energy_percent": {"O": 74, "P": 25}}, {"branches": 2, "range_cm-1": [1177, 1211], "kinetic_energy_percent": {"O": 67, "P": 33}}], "zero_point_energy_meV_per_atom": 90.0, "vibrational_free_energy_meV_per_atom": {"50 K": 90, "100 K": 89, "200 K": 81, "298 K": 68, "600 K": -5, "1000 K": -153}, "vibrational_entropy_J_per_K_mol_atoms": {"50 K": 1.0, "100 K": 3.8, "200 K": 10.3, "298 K": 16.1, "600 K": 29.5, "1000 K": 41.1}, "isochoric_heat_capacity_J_per_K_mol_atoms": {"50 K": 2.2, "100 K": 6.3, "200 K": 12.6, "298 K": 16.4, "600 K": 21.6, "1000 K": 23.6}, "isochoric_specific_heat_at_298_K_J_per_g_K": 0.702, "mean_on_site_force_constant_N_per_m": {"Ca": 86, "Fe": 282, "Ti": 369, "P": 913, "O": 332}, "rms_displacement_along_one_axis_at_298_K_Å": {"Ca": 0.132, "Fe": 0.071, "Ti": 0.071, "P": 0.07, "O": 0.102}, "rms_displacement_along_one_axis_at_0_K_Å": {"Ca": 0.06, "Fe": 0.039, "Ti": 0.039, "P": 0.04, "O": 0.06}, "rms_displacement_by_axis_at_298_K_Å": {"Ca": {"c": 0.072, "perpendicular to c": 0.154}, "Fe": {"c": 0.067, "perpendicular to c": 0.073}, "Ti": {"c": 0.068, "perpendicular to c": 0.072}, "P": {"c": 0.072, "perpendicular to c": 0.069}, "O": {"c": 0.104, "perpendicular to c": 0.1}}}, "ground_state": {"method": "r²SCAN+U", "program": "dft", "energy_above_hull_meV_per_atom": 53, "magnetic_order": "ferromagnetic", "kind_of_order_is_decided_in_this_method": false}, "notes_on_the_results": {"notes": ["The zone's boundary is listed only where a wave doubles the cell. The softest mode there has 52% of its kinetic energy on O and 35% on Ca. Ca moves furthest.", "The forces are those of its calculated ferromagnetic order at 0 K.", "The remaining notes are on the crystal's structure and ground state.", "The crystal's relaxation moved far from the starting structure.", "The magnetic order is undecided, since the lowest states are too close to rank with confidence."]}, "run_times": {"this_property": ["r²SCAN+U single point, 321 runs (spin-polarised): from 66 s (35 atoms, 128 k-points) to 10 min (70 atoms, 64 k-points) on 16 vCPUs, summing to 21 h.", "PBEsol+U single point, 6 runs (35 atoms, 25 k-points, spin-polarised): 20 s to 2.6 min each on 4 vCPUs, summing to 9.3 min.", "PBEsol+U single point, 2 runs (35 atoms, spin-polarised): 33 s (98 k-points) and 52 s (128 k-points) on 16 vCPUs (Intel Xeon).", "PBEsol+U search for the lowest filling of the orbitals (35 atoms, 9 k-points, spin-polarised, light settings): 7.7 min on 4 vCPUs (Intel Xeon).", "PBEsol+U relaxation (35 atoms, 50 k-points, spin-polarised, 7 steps): 54 s on 16 vCPUs (Intel Xeon).", "PBEsol+U single point with band energies, 3 runs (35 atoms, 98 k-points, spin-polarised): from 41 s (bands at 15 k-points) to 1.8 min (bands at 70 k-points) on 16 vCPUs (Intel Xeon), summing to 3.6 min.", "PBEsol+U DFPT permittivity and Born charges with their ground state (35 atoms, 98 k-points, further k-points of its own for the field's response, spin-polarised): 15 min on 16 vCPUs (Intel Xeon).", "phonopy, phonon spectrum and thermal properties from given force constants (35 atoms): 20 s on 4 vCPUs (AMD EPYC).", "phonopy, phonon density of states from given force constants (35 atoms): 10 s on 4 vCPUs (AMD EPYC).", "phonopy, phonon dispersion from given force constants (35 atoms): 4 s on 4 vCPUs (AMD EPYC).", "Together these used 349 vCPU-hours."]}}